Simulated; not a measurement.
{"formula": "Sn3AsTe2", "space_group": "I4/mmm", "property": "orbital make-up of the electronic states", "method": {"name": "r²SCAN+rVV10, with Löwdin's projections of the states", "program": "our DFT code", "known_error": "In our tests on 61 crystals, our DFT code and VASP agreed within 0.05 eV on a centre and 1 point on a share nine times in ten, but another choice of orbitals often changes a share by 10 to 60% of itself, and typically moves a centre by 0.1 eV, or by 0.3 for an early metal's d and 0.7 for a metal's p."}, "notes": ["Our DFT code projects the states on free atoms' orbitals, made orthogonal by Löwdin's method, and our own script averages over energy, so counts and shares are approximate.", "A shell's centre is the mean energy of the middle 80% of its filled states, over all its element's atoms, and its marks are the means around their 10% and 90% points. Its count includes its share of the bonds, so a formally empty shell has one too.", "Energies are from the Fermi level, and states are counted down to −17 eV. A shell may have gaps between its marks, so its centre is a mean and needn't be a level. Weight in a distant band can pull a mark far out, and the centre too.", "Densities of states are of both spins, and are converged to about 5%, except beside narrow peaks and in dips. Those at the Fermi level are averaged over about 0.1 eV, so beside a steep edge they take in its tail.", "The rest of the states lies in shells that aren't named, such as most elements' outer s, or in no orbital, as between the atoms.", "These states are calculated without spin–orbit coupling, which would split Sn 5p and Te 5p."], "values": {"filled_shells": {"Sn 5s": {"electrons_per_atom": 1.8, "centre_eV": -6.32, "lower_mark_eV": -9.9, "upper_mark_eV": -1.1}, "Sn 5p": {"electrons_per_atom": 2.0, "centre_eV": null, "lower_mark_eV": null, "upper_mark_eV": -0.9}, "As 4s": {"electrons_per_atom": 1.7, "centre_eV": -10.55, "lower_mark_eV": -11.8, "upper_mark_eV": -5.5}, "As 4p": {"electrons_per_atom": 3.6, "centre_eV": -2.78, "lower_mark_eV": -7.0, "upper_mark_eV": -0.6}, "Te 5s": {"electrons_per_atom": 1.8, "centre_eV": -11.49, "lower_mark_eV": -12.5, "upper_mark_eV": -6.8}, "Te 5p": {"electrons_per_atom": 4.2, "centre_eV": -3.11, "lower_mark_eV": -6.7, "upper_mark_eV": -0.9}}, "states_at_the_fermi_level_per_eV_per_atom": 0.49, "mean_states_per_eV_per_atom_in_ranges_from_the_fermi_level": {"−1.5 to 0 eV": 0.47, "−0.3 to 0 eV": 0.48, "0 to 0.3 eV": 0.39, "0 to 1.5 eV": 0.27}, "shares_at_the_fermi_level_percent": {"Te 5p": 27, "As 4p": 24, "Sn 5p": 23, "Sn 5s": 21, "Te 5s": 2, "As 4s": 1, "the rest": 3}, "states_at_the_fermi_level_per_eV_per_atom_of_its_element": {"Sn 5s": 0.21, "Sn 5p": 0.23, "As 4s": 0.032, "As 4p": 0.71, "Te 5s": 0.023, "Te 5p": 0.4}}, "structure": {"cell": {"a": 4.304, "c": 18.667}, "sites": [["Sn", "2a", 0, 0, 0], ["Sn", "4e", 0, 0, 0.3496], ["As", "2b", 0, 0, 0.5], ["Te", "4e", 0, 0, 0.1691]], "relaxed_in": "r²SCAN+rVV10", "starting_structure": "a calculated one from the Alexandria database"}, "ground_state": {"method": "r²SCAN+rVV10", "program": "our DFT code", "energy_above_hull_meV_per_atom": 63, "magnetic_order": "none"}, "notes_on_the_results": {"notes": ["Part of Sn 5p lies far down, among the s bands, which pull its lower mark down to −11.2 eV, and can pull its centre too, which comes out at −3.89 eV, so neither is given as a value.", "Within 1.5 eV of the Fermi level the density of states, per eV and atom and averaged over about 0.1 eV, is highest (0.65) at the upper end of that range. Within 1.5 eV of the Fermi level it is lowest (0.005) at +0.80 eV."]}, "run_times": {"this_property": ["Our DFT code, r²SCAN+rVV10 single point with density of states (6 atoms, 9×9×9 k-mesh, 16×16×16 k-mesh for the density of states): 32 s on 16 vCPUs (Intel Xeon)."]}}